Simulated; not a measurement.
{"formula": "PbAl12O19", "space_group": "P6_3/mmc", "property": "refractive index and optical absorption", "method": {"name": "r²SCAN by independent particles, moved to HSE06's gap, without excitons, local fields, phonons or spin–orbit coupling", "program": "dft", "known_error": "In our tests on 54 crystals with direct gaps over 1.2 eV, it missed the refractive index measured below the gap by 3% on average, while Abbe numbers were about a quarter too high, and absorption near the edge was often only half the measured."}, "notes": ["If p, d or f levels of Pb form a band edge, spin–orbit coupling mixes them, which can shrink the spread between polarisations.", "The onsets share the error of HSE06's gap. In our tests on 56 compounds of Tl, Pb or Bi, HSE06 without spin–orbit coupling missed the measured gap by 0.5 eV on average, and was usually too wide.", "The remaining notes are on the crystal's structure and ground state.", "The gap in r²SCAN is typically 20 to 30% too narrow, by our tests.", "With spin–orbit coupling a gap in r²SCAN is usually too narrow, so it needn't be nearer the real one than the gap without."], "caution": "Some of these results are doubtful; see the notes after them.", "structure": {"cell": {"a": 5.579, "c": 21.957}, "sites": [["Pb", "2c", "1/3", "2/3", 0.25], ["Al", "2a", 0, 0, 0], ["Al", "2b", 0, 0, 0.25], ["Al", "4f", "1/3", "2/3", 0.5285], ["Al", "4f", "1/3", "2/3", 0.6904], ["Al", "12k", 0.168, 0.336, 0.1085], ["O", "4e", 0, 0, 0.1494], ["O", "4f", "1/3", "2/3", 0.0541], ["O", "6h", 0.8179, 0.6358, 0.25], ["O", "12k", 0.1547, 0.3094, 0.5519], ["O", "12k", 0.4986, 0.9972, 0.1474]], "relaxed_in": "r²SCAN", "starting_structure": "a calculated one from the Materials Cloud three-dimensional crystals database, as copied in the data set Massive Atomic Diversity"}, "values": {"refractive_index_at_long_wavelengths": 1.81, "electronic_permittivity": 3.29, "refractive_index_at_589_nm": 1.84, "refractive_index_at_589_nm_by_polarisation": {"across c": 1.85, "along c": 1.82}, "birefringence_at_long_wavelengths": 0.022, "birefringence_at_589_nm": 0.025, "abbe_number": 50, "onset_of_direct_absorption_at_1_per_μm_eV": 5.89, "onset_above_band_gap_eV": 0.11, "onset_of_direct_absorption_at_10_per_μm_eV": 5.91, "direct_absorption_at_589_nm_per_μm": 0, "efficiency_of_an_ideal_solar_cell_0.5_μm_thick_by_direct_absorption_percent": 0.0}, "ground_state": {"method": "r²SCAN", "program": "dft", "energy_above_hull_meV_per_atom": 6, "magnetic_order": "none"}, "notes_on_the_results": {"notes": ["Every transition is moved up by 0.68 eV, which makes the least direct gap 5.89 eV, as in HSE06. The band gap in HSE06 is 5.78 eV, and without phonons nothing is absorbed between the two.", "The transition across r²SCAN's least direct gap, at M, is allowed: its Kane energy 2|p|²/m is 4.76 eV, as a mean over polarisations (7.1 across c and 0.00 along c). Several states lie at each end, and the Kane energy is summed over those at one end.", "Some polarisation reaches 1 per μm at 5.89 eV, and at 6.47 eV all of them do, a spread of 0.58 eV. By axis, it is first reached at 5.89 eV across c and 6.47 eV along c.", "Up to 13 eV, the mean ε₂, smoothed by 0.1 eV, has peaks of 2.0 at 6.3 eV, 3.2 at 7.4 eV, 2.5 at 8.0 eV and 4.1 at 12.4 eV.", "Spin–orbit coupling, which is left out, narrows the least direct gap by 0.61 eV, and may move the onsets by as much.", "The remaining notes are on the crystal's structure and ground state.", "The ground state's band edges weren't searched for again with spin–orbit coupling, so its gap with that may be too wide."]}, "run_times": {"this_property": ["HSE06 single point with band energies (64 atoms, 16 k-points, bands at 4 k-points): 52 s on 16 vCPUs (AMD EPYC).", "r²SCAN single point with independent-particle optics (64 atoms, 50 k-points, 312 bands, k·p interpolation between the k-points): 48 s on 16 vCPUs (AMD EPYC).", "r²SCAN single point with independent-particle optics (64 atoms, 50 k-points, 1 k-point for the optics, 101 empty bands): 21 s on 16 vCPUs (AMD EPYC).", "Together these used 32 vCPU-minutes."]}}